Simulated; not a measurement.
{"formula": "Sr2SnS5", "space_group": "P2_12_12", "property": "band gap", "method": {"name": "HSE06, without phonons or spin–orbit coupling, but for the values that name the coupling", "program": "dft", "known_error": "In our tests on 150 semiconductors to which it gave 1 to 4 eV, HSE06 missed the measured gap by 0.3 eV on average, and was up to about 1 eV too narrow in ionic ones."}, "notes": ["The change that spin–orbit coupling makes to the gap is from HSE06 made self-consistent with it."], "structure": {"cell": {"a": 11.767, "b": 15.806, "c": 4.102}, "sites": [["Sr", "4c", 0.1228, 0.1785, 0.4896], ["Sr", "4c", 0.2479, 0.9291, 0.4761], ["Sn", "4c", 0.0631, 0.631, 0.9465], ["S", "2a", 0, 0, 0.2641], ["S", "2b", 0, 0.5, 0.6031], ["S", "4c", 0.0511, 0.8965, 0.9868], ["S", "4c", 0.1135, 0.7269, 0.494], ["S", "4c", 0.1346, 0.3219, 0.0161], ["S", "4c", 0.2498, 0.0689, 0.9694]], "relaxed_in": "r²SCAN", "starting_structure": "a calculated one from the Materials Project"}, "values": {"band_gap_eV": 1.95, "gap_type": "direct", "valence_top_at": "Γ", "conduction_bottom_at": "Γ", "least_direct_gap_eV": 1.95, "band_gap_with_spin_orbit_eV": 1.95, "least_direct_gap_with_spin_orbit_eV": 1.95}, "measured": ["Measured on Sr2SnS5 (monoclinic): band gap 2.38 eV."], "ground_state": {"method": "r²SCAN", "program": "dft", "energy_above_hull_meV_per_atom": 10, "band_gap_eV": 1.36, "band_gap_with_spin_orbit_eV": 1.36, "magnetic_order": "none"}, "notes_on_the_results": {"notes": ["The remaining notes are on the crystal's structure and ground state.", "The crystal lies 10 meV per atom above another structure of this formula, one built by analogy with a form of Sr₂SnSe₅, in space group P2_12_12 too but with its atoms arranged differently."]}, "run_times": {"this_property": ["HSE06 single point with band energies (32 atoms, 12 k-points, bands at 5 k-points): 55 s on 32 vCPUs (AMD EPYC).", "HSE06 single point with band energies (32 atoms, 6 k-points, bands at 1 k-point): 22 s on 16 vCPUs (AMD EPYC).", "HSE06+SOC single point with band energies (32 atoms, 6 k-points, bands at 1 k-point): 92 s on 32 vCPUs (AMD EPYC).", "Together these used 84 vCPU-minutes."]}}